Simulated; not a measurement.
{"material": "amorphous SiO₂/largely crystalline HfO₂ with an oxide layer of Ba", "family": "dipole layers between amorphous silica and largely crystalline hafnia", "design": {"dopant": "Ba", "codopant": null, "share": 50}, "added_cations_1e14_per_cm2": {"Ba": 7.26}, "method": "Learned potentials made this structure. NEP89 quenched the two films, and PET-MAD relaxed them, and then, with every mass set to 25 u, melted the middle of the stack at 5000 K, held it at 3200 K for 4.5 ps, cooled it to 1400 K in 9 ps and then to 100 K, and relaxed it. r²SCAN at 500 eV (PAW, Γ point, dipole correction) then relaxed it for up to 12 steps, towards 0.12 eV/Å. Atoms tagged 0 stayed where the potentials put them, and those tagged 2 moved as one body. The undoped stacks' and crystalline oxides' values were calculated beforehand in the DFT code, with the same PAW files. A threshold shift is the vacuum step of a blank, which is the same stack with a layer of HfO₂, less this stack's.", "check_against_measurements": "This method missed its check: for six elements, differences between mean shifts were 0.32 V off, where 0.25 was allowed and predicting no change gives 0.44. That supports a large change's direction, and not its size. The other quantities are unchecked. No measured shift was compared for Ba.", "limits": "There is no silicon channel, gate metal or fixed charge, and the layer was put at the interface by hand. The potentials have no explicit long-range electrostatics. PET-MAD's energies favour large dipoles more than r²SCAN's do, so it probably exaggerates differences between layers. The slab's free faces can set its gap. The melt's height is fixed by an assumed volume for each oxide, which the added thickness mostly repeats.", "note": "This is one small glass. Its step scatters from glass to glass by 0.6 to 1.2 V, depending on the layer, so only the mean of many is a prediction. A state's shares are as the DFT code divides it among the atoms, and another division would give other shares.", "zero_of_the_shifts": "The blank only adds HfO₂ to HfO₂, which should shift nothing, yet its vacuum step lies 0.26 ± 0.05 V from that of the stack with no layer, for an unknown cause. So the zero of these shifts is unsure by about that much, and those from the blank were mostly more negative than the measured ones.", "threshold_shift_of_all_cells_V": {"mean": -1.329, "standard_error": 0.079, "cells": 126, "mean_from_the_stack_with_no_layer": -1.066}, "r2SCAN": {"vacuum_step_hafnia_less_silica_eV": -0.006, "slab_gap_eV": 3.699, "highest_filled_state_shares": {"O": 0.95, "Si": 0.0, "Hf": 0.05, "Ba": 0.0}, "lowest_empty_state_shares": {"O": 0.53, "Si": 0.05, "Hf": 0.04, "Ba": 0.38}, "threshold_shift_V": -0.762, "largest_force_left_eV_per_angstrom": 0.12, "dopants": {"Ba": {"effective_coordination_number": 5.69, "oxygen_bond_angstrom": 2.681, "share_of_its_oxygens_on_Si": 0.5, "share_of_its_oxygens_on_Hf": 0.56}}, "Si_O_Si_bridges": 43, "oxygens_on_one_Si": 10, "O_O_bonds": 0}, "structure_from_the_learned_potentials": {"cell_angstrom": [10.5, 10.5, 30.0], "elements": "O Si Si O O Si Si O O Si O O O O O O Si Si O O O O O Si O O O O O Si O O Si Si Si O O O O O Si O Si O O Si O Si O O O O O O Si Si Si O Si O Si O O O O O Si Si Si O O O O O Hf O O O O O Hf O Hf O Hf O O O O Hf O O O O O Hf O Hf Hf O Hf O O Hf Hf O O O O Hf O O Hf O O Hf Hf O Hf Hf O Hf Hf O O O Hf O O O O Hf O Hf O O Hf Hf O O O O O O Ba O O Ba O Ba Ba Ba O O Ba O O O Ba Ba", "tags": "1000100101101101111100110000111110100111001011001001100111001011001001112222122121212212112222211222212112121122122112121111112121122112221111111111111111111111", "positions_angstrom": [[0.554, 3.701, 10.802], [0.858, 0.258, 6.718], [0.683, 7.931, 6.37], [0.767, 7.976, 8.0], [2.856, 5.819, 14.544], [5.648, 7.048, 6.625], [1.409, 3.101, 6.783], [2.562, 7.704, 12.609], [6.904, 7.275, 5.572], [2.731, 1.619, 12.696], [8.27, 0.033, 11.372], [8.52, 2.298, 8.246], [4.137, 2.527, 12.924], [3.014, 0.125, 13.163], [2.857, 6.079, 8.09], [4.574, 8.785, 11.346], [1.831, 6.664, 13.666], [5.51, 2.323, 13.761], [9.048, 7.922, 11.211], [2.114, 8.788, 10.139], [10.346, 3.455, 6.525], [1.143, 9.414, 5.836], [1.611, 2.289, 13.673], [9.5, 9.491, 11.46], [4.306, 6.373, 5.969], [8.108, 4.556, 7.024], [7.948, 8.412, 7.657], [8.141, 2.042, 5.772], [6.744, 8.862, 12.585], [7.566, 2.574, 9.501], [1.117, 6.089, 10.084], [3.648, 6.668, 10.475], [6.172, 8.442, 11.156], [8.178, 8.204, 6.036], [7.332, 1.283, 11.404], [1.36, 10.481, 8.241], [1.685, 6.778, 5.842], [2.324, 1.856, 11.037], [6.51, 9.187, 9.706], [0.91, 7.541, 14.652], [8.206, 0.493, 6.326], [6.148, 6.028, 7.773], [7.022, 4.854, 14.993], [6.993, 0.261, 7.421], [9.21, 5.459, 11.411], [3.145, 8.061, 11.14], [1.627, 2.932, 8.37], [8.802, 3.104, 6.849], [10.228, 9.727, 10.029], [5.395, 8.51, 7.354], [6.852, 3.969, 9.275], [8.344, 2.549, 10.963], [6.724, 6.863, 10.941], [9.749, 0.4, 6.84], [2.838, 5.842, 6.496], [1.89, 3.043, 10.017], [8.301, 6.612, 10.64], [8.476, 4.681, 14.352], [6.639, 9.308, 8.089], [1.596, 1.596, 6.15], [0.335, 5.274, 11.23], [2.412, 4.269, 6.21], [6.694, 1.639, 12.827], [6.47, 1.457, 10.019], [9.667, 7.594, 5.847], [8.064, 9.692, 5.331], [2.677, 5.742, 9.628], [0.899, 9.18, 9.091], [7.376, 5.182, 8.341], [8.441, 6.12, 9.113], [0.886, 5.619, 12.719], [3.01, 4.22, 10.043], [4.621, 6.532, 22.857], [4.291, 8.281, 24.668], [3.142, 10.032, 24.242], [7.1, 4.782, 24.622], [3.288, 7.621, 19.582], [9.544, 8.284, 24.666], [7.142, 10.035, 22.663], [0.613, 1.574, 20.81], [0.479, 1.282, 23.136], [8.518, 4.797, 20.868], [5.735, 4.781, 23.144], [8.463, 8.085, 20.323], [3.145, 3.031, 24.24], [1.848, 4.787, 24.618], [3.493, 2.83, 18.794], [7.148, 6.526, 22.661], [5.352, 1.408, 15.06], [7.694, 9.992, 20.556], [4.618, 3.032, 22.849], [4.617, 10.034, 22.858], [9.87, 6.535, 22.853], [1.846, 1.282, 24.608], [9.543, 4.787, 24.669], [4.7, 1.302, 19.527], [6.426, 10.22, 19.04], [8.398, 6.532, 24.246], [5.733, 1.284, 23.147], [9.541, 1.278, 24.664], [8.397, 3.033, 24.251], [6.61, 6.449, 15.025], [1.893, 3.036, 22.656], [2.081, 3.011, 20.457], [4.666, 4.573, 19.113], [7.149, 3.032, 22.664], [9.786, 1.274, 17.053], [9.869, 3.036, 22.86], [3.3, 1.423, 20.864], [9.891, 4.774, 19.372], [9.863, 10.032, 22.847], [7.102, 8.281, 24.614], [9.667, 8.102, 18.473], [1.893, 10.029, 22.655], [1.897, 6.531, 22.656], [7.325, 3.053, 20.581], [7.299, 6.45, 20.544], [4.288, 1.286, 24.668], [5.048, 8.546, 19.049], [3.145, 6.531, 24.244], [0.687, 4.777, 20.996], [9.901, 1.584, 19.034], [1.874, 6.524, 20.542], [5.996, 2.922, 18.987], [3.178, 4.853, 20.414], [0.728, 3.25, 18.853], [0.484, 4.786, 23.141], [5.397, 8.078, 17.111], [1.85, 8.284, 24.613], [8.48, 1.373, 20.6], [5.985, 8.298, 20.93], [8.396, 10.031, 24.244], [7.099, 1.286, 24.623], [6.899, 6.675, 17.13], [3.917, 10.17, 18.64], [4.29, 4.778, 24.663], [0.483, 8.285, 23.138], [5.731, 8.283, 23.144], [0.604, 6.395, 18.852], [4.051, 5.184, 17.395], [5.949, 4.725, 20.963], [6.012, 1.357, 21.079], [9.422, 10.032, 19.231], [0.686, 8.029, 21.047], [7.286, 1.899, 16.9], [8.638, 3.178, 18.876], [8.413, 7.984, 16.859], [3.216, 3.6, 15.669], [5.929, 6.439, 18.998], [2.535, 7.154, 16.906], [1.787, 9.94, 20.011], [4.884, 9.282, 14.204], [0.71, 8.845, 17.525], [5.961, 3.826, 14.246], [0.651, 10.22, 15.3], [8.464, 6.145, 18.64], [7.002, 4.593, 16.608], [10.107, 9.649, 12.908], [8.869, 7.399, 14.015], [9.766, 2.938, 13.163]]}, "structure_after_r2SCAN": {"cell_angstrom": [10.5, 10.5, 30.0], "elements": "O Si Si O O Si Si O O Si O O O O O O Si Si O O O O O Si O O O O O Si O O Si Si Si O O O O O Si O Si O O Si O Si O O O O O O Si Si Si O Si O Si O O O O O Si Si Si O O O O O Hf O O O O O Hf O Hf O Hf O O O O Hf O O O O O Hf O Hf Hf O Hf O O Hf Hf O O O O Hf O O Hf O O Hf Hf O Hf Hf O Hf Hf O O O Hf O O O O Hf O Hf O O Hf Hf O O O O O O Ba O O Ba O Ba Ba Ba O O Ba O O O Ba Ba", "tags": "1000100101101101111100110000111110100111001011001001100111001011001001112222122121212212112222211222212112121122122112121111112121122112221111111111111111111111", "positions_angstrom": [[0.471, 3.594, 10.738], [0.858, 0.258, 6.718], [0.683, 7.931, 6.37], [0.767, 7.976, 8.0], [2.691, 5.629, 14.417], [5.648, 7.048, 6.625], [1.409, 3.101, 6.783], [2.489, 7.597, 12.569], [6.904, 7.275, 5.572], [2.635, 1.43, 12.54], [8.174, -0.052, 11.252], [8.52, 2.298, 8.246], [4.045, 2.316, 12.659], [2.882, -0.074, 12.989], [2.857, 6.079, 8.09], [4.539, 8.706, 11.328], [1.71, 6.521, 13.551], [5.345, 2.179, 13.589], [9.049, 7.875, 11.157], [2.081, 8.768, 10.145], [10.346, 3.455, 6.525], [1.143, 9.414, 5.836], [1.561, 2.116, 13.552], [9.44, 9.463, 11.385], [4.306, 6.373, 5.969], [8.108, 4.556, 7.024], [7.948, 8.412, 7.657], [8.141, 2.042, 5.772], [6.717, 8.796, 12.551], [7.545, 2.563, 9.492], [1.044, 5.996, 10.0], [3.583, 6.616, 10.461], [6.134, 8.388, 11.127], [8.178, 8.204, 6.036], [7.267, 1.215, 11.339], [1.36, 10.481, 8.241], [1.685, 6.778, 5.842], [2.216, 1.705, 10.911], [6.463, 9.161, 9.69], [0.765, 7.408, 14.499], [8.206, 0.493, 6.326], [6.148, 6.028, 7.773], [6.825, 4.767, 14.701], [6.993, 0.261, 7.421], [9.127, 5.375, 11.297], [3.098, 8.008, 11.133], [1.627, 2.932, 8.37], [8.802, 3.104, 6.849], [10.183, 9.714, 9.969], [5.395, 8.51, 7.354], [6.852, 3.969, 9.275], [8.304, 2.48, 10.954], [6.701, 6.824, 10.88], [9.749, 0.4, 6.84], [2.838, 5.842, 6.496], [1.84, 2.977, 10.0], [8.278, 6.588, 10.585], [8.275, 4.61, 14.047], [6.639, 9.308, 8.089], [1.596, 1.596, 6.15], [0.24, 5.166, 11.126], [2.412, 4.269, 6.21], [6.613, 1.502, 12.766], [6.418, 1.458, 9.956], [9.667, 7.594, 5.847], [8.064, 9.692, 5.331], [2.625, 5.68, 9.617], [0.899, 9.18, 9.091], [7.376, 5.182, 8.341], [8.447, 6.152, 9.045], [0.779, 5.499, 12.606], [2.95, 4.165, 10.079], [4.405, 6.444, 22.472], [4.075, 8.194, 24.283], [2.926, 9.944, 23.857], [6.884, 4.694, 24.237], [3.078, 7.556, 19.251], [9.328, 8.197, 24.28], [6.926, 9.948, 22.278], [0.421, 1.496, 20.398], [0.263, 1.194, 22.751], [8.315, 4.705, 20.502], [5.519, 4.694, 22.759], [8.251, 8.025, 19.974], [2.929, 2.944, 23.855], [1.632, 4.7, 24.233], [3.305, 2.76, 18.379], [6.932, 6.438, 22.276], [5.112, 1.289, 14.895], [7.462, 9.934, 20.183], [4.402, 2.944, 22.464], [4.401, 9.947, 22.473], [9.654, 6.448, 22.468], [1.63, 1.194, 24.223], [9.327, 4.7, 24.284], [4.502, 1.212, 19.129], [6.205, 10.148, 18.648], [8.182, 6.445, 23.86], [5.518, 1.197, 22.762], [9.325, 1.19, 24.279], [8.181, 2.946, 23.866], [6.368, 6.343, 14.72], [1.677, 2.948, 22.271], [1.885, 2.938, 20.078], [4.508, 4.485, 18.79], [6.933, 2.945, 22.279], [9.673, 1.25, 16.65], [9.653, 2.948, 22.475], [3.111, 1.363, 20.464], [9.686, 4.687, 19.004], [9.647, 9.945, 22.462], [6.886, 8.194, 24.229], [9.455, 8.023, 18.148], [1.677, 9.942, 22.27], [1.682, 6.444, 22.271], [7.136, 2.959, 20.21], [7.115, 6.381, 20.195], [4.072, 1.199, 24.283], [4.833, 8.478, 18.697], [2.929, 6.444, 23.858], [0.478, 4.687, 20.615], [9.718, 1.506, 18.664], [1.656, 6.444, 20.18], [5.814, 2.825, 18.604], [2.958, 4.775, 20.007], [0.548, 3.188, 18.457], [0.268, 4.699, 22.756], [5.173, 7.998, 16.762], [1.634, 8.196, 24.228], [8.298, 1.297, 20.235], [5.772, 8.246, 20.558], [8.181, 9.944, 23.859], [6.883, 1.199, 24.238], [6.662, 6.562, 16.824], [3.692, 10.101, 18.238], [4.074, 4.69, 24.278], [0.267, 8.198, 22.752], [5.515, 8.196, 22.759], [0.402, 6.289, 18.474], [4.053, 5.127, 17.038], [5.752, 4.638, 20.578], [5.82, 1.247, 20.683], [9.169, 9.972, 18.824], [0.447, 7.941, 20.636], [7.151, 1.826, 16.55], [8.449, 3.086, 18.502], [8.182, 7.885, 16.532], [3.052, 3.38, 15.581], [5.725, 6.392, 18.683], [2.331, 6.995, 16.673], [1.593, 9.855, 19.651], [4.791, 9.084, 14.169], [0.519, 8.765, 17.242], [5.761, 3.692, 14.041], [0.69, 10.161, 15.064], [8.255, 6.066, 18.302], [6.881, 4.511, 16.313], [10.035, 9.676, 12.824], [8.742, 7.343, 13.921], [9.716, 2.812, 13.176]]}, "run_times": ["melt and quench of 2 cells with the learned potential PET-MAD, 64 runs (160 atoms): 2,282 to 7,462 s each on 4 vCPUs (AMD EPYC, Intel Xeon).", "r²SCAN relaxation, 126 runs (160 atoms): 100 to 864 s each on 16 vCPUs (AMD EPYC, Intel Xeon).", "HSE06 single point, 4 runs (160 atoms): 441 to 710 s each on 16 vCPUs (AMD EPYC, Intel Xeon)."]}